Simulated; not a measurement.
{"material": "amorphous SiO₂/largely crystalline HfO₂ with an oxide layer of 50% Sr and 50% Y", "family": "dipole layers between amorphous silica and largely crystalline hafnia", "design": {"dopant": "Sr", "codopant": "Y", "share": 50}, "added_cations_1e14_per_cm2": {"Sr": 3.63, "Y": 3.63}, "method": "Learned potentials made this structure. NEP89 quenched the two films, and PET-MAD relaxed them, and then, with every mass set to 25 u, melted the middle of the stack at 5000 K, held it at 3200 K for 4.5 ps, cooled it to 1400 K in 9 ps and then to 100 K, and relaxed it. r²SCAN at 500 eV (PAW, Γ point, dipole correction) then relaxed it for up to 12 steps, towards 0.12 eV/Å. Atoms tagged 0 stayed where the potentials put them, and those tagged 2 moved as one body. The undoped stacks' and crystalline oxides' values were calculated beforehand in the DFT code, with the same PAW files. A threshold shift is the vacuum step of a blank, which is the same stack with a layer of HfO₂, less this stack's.", "check_against_measurements": "This method missed its check: for six elements, differences between mean shifts were 0.32 V off, where 0.25 was allowed and predicting no change gives 0.44. That supports a large change's direction, and not its size. The other quantities are unchecked. Measured with Sr alone, in other stacks: the most negative of five caps of unknown dose (Kirsch et al., Applied Physics Letters, 2008), whose shifts were 0.25 to 0.6 V in size (Sivasubramani et al., VLSI Symposium 2007). Measured with Y alone, in other stacks: −0.14 V for 0.1 nm of its oxide, and −0.22 V for 0.7 nm (Zheng et al., IEEE Transactions on Electron Devices, 2022).", "limits": "There is no silicon channel, gate metal or fixed charge, and the layer was put at the interface by hand. The potentials have no explicit long-range electrostatics. PET-MAD's energies favour large dipoles more than r²SCAN's do, so it probably exaggerates differences between layers. The slab's free faces can set its gap. The melt's height is fixed by an assumed volume for each oxide, which the added thickness mostly repeats.", "note": "This is one small glass. Its step scatters from glass to glass by 0.6 to 1.2 V, depending on the layer, so only the mean of many is a prediction. A state's shares are as the DFT code divides it among the atoms, and another division would give other shares.", "zero_of_the_shifts": "The blank only adds HfO₂ to HfO₂, which should shift nothing, yet its vacuum step lies 0.26 ± 0.05 V from that of the stack with no layer, for an unknown cause. So the zero of these shifts is unsure by about that much, and those from the blank were mostly more negative than the measured ones.", "threshold_shift_of_all_cells_V": {"mean": -0.611, "standard_error": 0.078, "cells": 128, "mean_from_the_stack_with_no_layer": -0.346}, "r2SCAN": {"vacuum_step_hafnia_less_silica_eV": 0.928, "slab_gap_eV": 3.584, "highest_filled_state_shares": {"Si": 0.0, "O": 0.95, "Hf": 0.04, "Sr": 0.0, "Y": 0.0}, "lowest_empty_state_shares": {"Si": 0.25, "O": 0.71, "Hf": 0.0, "Sr": 0.03, "Y": 0.01}, "threshold_shift_V": -2.301, "largest_force_left_eV_per_angstrom": 0.082, "dopants": {"Sr": {"effective_coordination_number": 5.06, "oxygen_bond_angstrom": 2.519, "share_of_its_oxygens_on_Si": 0.79, "share_of_its_oxygens_on_Hf": 0.26}, "Y": {"effective_coordination_number": 4.84, "oxygen_bond_angstrom": 2.232, "share_of_its_oxygens_on_Si": 0.61, "share_of_its_oxygens_on_Hf": 0.39}}, "Si_O_Si_bridges": 40, "oxygens_on_one_Si": 16, "O_O_bonds": 0}, "structure_from_the_learned_potentials": {"cell_angstrom": [10.5, 10.5, 29.0], "elements": "Si Si Si O Si O Si O O O O Si Si Si Si O O Si O Si Si O O Si O Si O O Si O O Si O Si O Si Si O Si Si Si O O O O O O O O Si O O O O Si O O O O O O O O O O O O O O O O O O Hf Hf O O O O O O O O O Hf O O O O O O O O Hf O O O Hf O Hf O O Hf O Hf Hf Hf O O O Hf O O Hf Hf O O Hf O O Hf Hf O O O Hf Hf O O Hf Hf O Hf O O O O Hf Hf O O Hf O O O Sr O O O Y O Y O O Sr O O Y Y O Sr Sr", "tags": "101111000111011101011101101001101000010001110000010101001001000001010111211112112111222122212111221211221122222222112222112121111211212112121221111111111111111111", "positions_angstrom": [[3.092, 6.865, 11.364], [4.583, 10.281, 6.149], [5.854, 5.931, 11.126], [10.0, 0.45, 12.104], [7.693, 1.08, 15.605], [8.312, 3.932, 10.102], [7.96, 3.932, 8.535], [3.571, 0.845, 5.391], [2.392, 4.998, 7.653], [1.585, 3.317, 12.96], [5.995, 6.861, 9.718], [5.206, 6.014, 15.399], [2.43, 1.911, 5.908], [3.84, 0.551, 11.388], [4.416, 3.188, 10.434], [3.069, 0.726, 9.92], [4.439, 0.126, 7.752], [1.734, 4.159, 11.618], [9.932, 1.533, 7.407], [9.344, 4.768, 11.08], [9.284, 10.078, 10.979], [4.622, 6.72, 11.855], [4.771, 2.489, 8.93], [2.87, 9.288, 13.336], [5.409, 4.424, 10.681], [3.667, 1.329, 8.554], [3.12, 6.634, 9.764], [2.744, 3.464, 5.48], [8.448, 7.494, 6.706], [3.99, 7.021, 15.769], [2.722, 0.239, 12.552], [3.612, 7.319, 6.436], [2.18, 5.714, 12.12], [7.721, 10.218, 5.968], [0.664, 5.128, 5.787], [2.115, 6.365, 8.485], [6.062, 6.389, 8.175], [7.879, 9.385, 11.324], [2.249, 4.91, 6.028], [8.604, 1.15, 8.261], [9.87, 1.815, 5.804], [2.888, 3.72, 10.536], [1.938, 8.668, 14.533], [9.174, 6.347, 10.519], [9.361, 3.34, 5.466], [0.924, 1.578, 5.339], [7.606, 2.42, 8.076], [9.434, 7.773, 7.984], [8.337, 8.736, 5.665], [9.931, 7.41, 9.536], [4.711, 6.505, 7.314], [4.57, 2.034, 11.578], [7.852, 10.403, 7.58], [10.176, 8.844, 10.253], [9.651, 4.77, 6.21], [9.295, 4.494, 7.782], [0.714, 6.527, 9.166], [6.132, 10.405, 5.622], [3.072, 6.178, 5.38], [9.176, 4.202, 12.587], [4.128, 8.732, 5.85], [7.008, 7.414, 7.4], [8.808, 6.131, 5.875], [6.715, 4.896, 8.164], [2.352, 7.602, 7.446], [4.287, 9.366, 14.104], [8.712, 0.802, 5.224], [2.6, 8.206, 12.092], [2.51, 1.845, 7.535], [8.886, 0.668, 9.743], [7.05, 5.971, 12.11], [0.392, 4.308, 10.726], [8.613, 1.63, 23.702], [3.07, 7.062, 19.579], [8.45, 10.192, 19.593], [9.028, 9.246, 17.863], [3.858, 0.222, 17.887], [8.583, 3.38, 21.748], [7.216, 6.97, 18.046], [7.332, 5.192, 19.815], [0.928, 8.616, 23.776], [1.883, 8.758, 19.951], [1.393, 5.212, 15.982], [2.039, 5.294, 19.306], [4.737, 5.118, 22.232], [8.616, 8.622, 23.712], [8.58, 10.369, 21.756], [1.058, 0.058, 18.014], [5.857, 3.371, 21.936], [3.367, 1.622, 23.714], [8.586, 6.88, 21.747], [10.062, 6.781, 18.031], [0.613, 6.874, 21.947], [3.012, 3.341, 19.579], [4.439, 1.632, 20.049], [9.833, 5.113, 20.091], [3.369, 8.613, 23.702], [7.327, 6.871, 23.329], [9.661, 3.646, 17.872], [9.993, 5.126, 22.234], [0.723, 1.919, 15.463], [4.321, 3.326, 17.981], [7.322, 3.376, 23.328], [3.334, 6.852, 21.754], [8.581, 6.826, 19.588], [2.835, 0.114, 19.686], [9.993, 8.621, 22.245], [3.328, 10.375, 21.758], [3.328, 3.362, 21.749], [3.367, 5.109, 23.708], [9.994, 1.624, 22.241], [0.926, 1.624, 23.771], [0.924, 5.124, 23.766], [7.324, 10.373, 23.336], [5.888, 8.481, 18.79], [2.208, 7.768, 17.698], [0.605, 3.374, 21.95], [2.078, 10.369, 23.346], [6.178, 8.619, 23.76], [0.606, 10.371, 21.962], [8.567, 3.493, 19.61], [5.771, 4.959, 18.523], [6.172, 5.122, 23.758], [8.168, 2.137, 14.439], [8.614, 5.13, 23.699], [0.663, 5.033, 17.84], [5.497, 1.565, 18.115], [7.695, 10.04, 15.006], [7.361, 8.467, 20.124], [2.076, 6.865, 23.339], [0.514, 8.653, 18.4], [1.857, 1.743, 20.041], [4.736, 1.623, 22.238], [4.7, 6.805, 18.471], [6.174, 1.628, 23.761], [9.324, 1.564, 19.886], [9.852, 8.602, 20.136], [4.745, 8.617, 22.236], [0.134, 1.766, 17.312], [5.852, 10.372, 21.952], [6.819, 3.033, 18.709], [2.077, 3.37, 23.337], [5.859, 6.868, 21.938], [4.47, 4.912, 20.122], [4.401, 8.744, 20.113], [7.102, 4.283, 13.849], [8.777, 1.216, 16.833], [5.835, 5.001, 16.492], [1.676, 3.153, 17.846], [3.637, 9.089, 16.279], [5.773, 8.947, 16.857], [10.185, 2.154, 13.447], [6.526, 6.833, 14.843], [6.614, 0.073, 18.93], [2.909, 3.167, 15.676], [6.204, 1.475, 16.218], [4.944, 9.914, 11.284], [2.364, 6.36, 14.508], [7.698, 8.25, 16.266], [4.336, 5.036, 14.374], [6.376, 9.431, 9.534], [6.397, 8.739, 13.098]]}, "structure_after_r2SCAN": {"cell_angstrom": [10.5, 10.5, 29.0], "elements": "Si Si Si O Si O Si O O O O Si Si Si Si O O Si O Si Si O O Si O Si O O Si O O Si O Si O Si Si O Si Si Si O O O O O O O O Si O O O O Si O O O O O O O O O O O O O O O O O O Hf Hf O O O O O O O O O Hf O O O O O O O O Hf O O O Hf O Hf O O Hf O Hf Hf Hf O O O Hf O O Hf Hf O O Hf O O Hf Hf O O O Hf Hf O O Hf Hf O Hf O O O O Hf Hf O O Hf O O O Sr O O O Y O Y O O Sr O O Y Y O Sr Sr", "tags": "101111000111011101011101101001101000010001110000010101001001000001010111211112112111222122212111221211221122222222112222112121111211212112121221111111111111111111", "positions_angstrom": [[3.081, 6.853, 11.292], [4.583, 10.281, 6.149], [5.827, 5.918, 11.107], [9.995, 0.376, 12.078], [7.568, 0.981, 15.35], [8.281, 3.92, 10.101], [7.96, 3.932, 8.535], [3.571, 0.845, 5.391], [2.392, 4.998, 7.653], [1.546, 3.32, 12.87], [5.991, 6.87, 9.708], [5.046, 5.917, 15.114], [2.43, 1.911, 5.908], [3.754, 0.573, 11.348], [4.357, 3.2, 10.412], [3.001, 0.742, 9.878], [4.439, 0.126, 7.752], [1.68, 4.161, 11.533], [9.932, 1.533, 7.407], [9.297, 4.781, 11.073], [9.252, 10.046, 10.958], [4.604, 6.736, 11.824], [4.771, 2.489, 8.93], [2.696, 9.256, 13.158], [5.337, 4.441, 10.628], [3.667, 1.329, 8.554], [3.171, 6.575, 9.706], [2.744, 3.464, 5.48], [8.448, 7.494, 6.706], [3.854, 6.924, 15.528], [2.586, 0.246, 12.442], [3.612, 7.319, 6.436], [2.119, 5.727, 12.006], [7.721, 10.218, 5.968], [0.664, 5.128, 5.787], [2.115, 6.365, 8.485], [6.062, 6.389, 8.175], [7.84, 9.35, 11.256], [2.249, 4.91, 6.028], [8.604, 1.15, 8.261], [9.87, 1.815, 5.804], [2.824, 3.719, 10.443], [1.741, 8.579, 14.29], [9.152, 6.347, 10.484], [9.361, 3.34, 5.466], [0.924, 1.578, 5.339], [7.606, 2.42, 8.076], [9.434, 7.773, 7.984], [8.337, 8.736, 5.665], [9.927, 7.412, 9.532], [4.711, 6.505, 7.314], [4.474, 2.056, 11.565], [7.852, 10.403, 7.58], [10.164, 8.842, 10.235], [9.651, 4.77, 6.21], [9.295, 4.494, 7.782], [0.729, 6.55, 9.18], [6.132, 10.405, 5.622], [3.072, 6.178, 5.38], [9.184, 4.24, 12.581], [4.128, 8.732, 5.85], [7.008, 7.414, 7.4], [8.808, 6.131, 5.875], [6.715, 4.896, 8.164], [2.352, 7.602, 7.446], [4.102, 9.349, 13.937], [8.712, 0.802, 5.224], [2.542, 8.245, 11.846], [2.51, 1.845, 7.535], [8.872, 0.667, 9.738], [7.064, 5.872, 12.029], [0.329, 4.305, 10.656], [8.44, 1.497, 23.366], [2.913, 6.923, 19.264], [8.286, 10.073, 19.272], [8.877, 9.14, 17.54], [3.684, 0.124, 17.57], [8.41, 3.247, 21.411], [7.057, 6.86, 17.723], [7.156, 5.072, 19.485], [0.756, 8.483, 23.439], [1.707, 8.59, 19.629], [1.158, 5.079, 15.755], [1.865, 5.176, 19.034], [4.565, 4.985, 21.896], [8.444, 8.489, 23.375], [8.408, 10.236, 21.419], [0.921, -0.091, 17.739], [5.685, 3.238, 21.599], [3.195, 1.489, 23.378], [8.413, 6.747, 21.41], [9.867, 6.667, 17.685], [0.44, 6.741, 21.61], [2.845, 3.209, 19.271], [4.263, 1.51, 19.713], [9.67, 4.98, 19.721], [3.196, 8.48, 23.366], [7.154, 6.738, 22.992], [9.459, 3.51, 17.556], [9.82, 4.993, 21.897], [0.618, 1.78, 15.273], [4.151, 3.211, 17.651], [7.149, 3.242, 22.992], [3.161, 6.718, 21.418], [8.405, 6.705, 19.264], [2.653, -0.026, 19.375], [9.82, 8.488, 21.909], [3.155, 10.242, 21.421], [3.156, 3.229, 21.412], [3.194, 4.976, 23.372], [9.821, 1.49, 21.904], [0.754, 1.491, 23.434], [0.751, 4.991, 23.43], [7.152, 10.24, 23.0], [5.729, 8.362, 18.481], [2.04, 7.625, 17.356], [0.433, 3.24, 21.613], [1.905, 10.236, 23.009], [6.005, 8.486, 23.423], [0.434, 10.238, 21.626], [8.371, 3.359, 19.289], [5.597, 4.828, 18.207], [6.0, 4.989, 23.421], [8.073, 2.041, 14.198], [8.441, 4.997, 23.362], [0.442, 4.895, 17.633], [5.332, 1.439, 17.807], [7.568, 9.952, 14.747], [7.195, 8.344, 19.802], [1.904, 6.732, 23.002], [0.354, 8.508, 18.083], [1.682, 1.604, 19.72], [4.564, 1.49, 21.902], [4.541, 6.68, 18.143], [6.002, 1.495, 23.425], [9.183, 1.438, 19.529], [9.68, 8.471, 19.799], [4.572, 8.484, 21.899], [-0.013, 1.635, 17.118], [5.68, 10.239, 21.615], [6.639, 2.906, 18.392], [1.904, 3.236, 23.0], [5.686, 6.735, 21.601], [4.296, 4.787, 19.788], [4.219, 8.63, 19.766], [7.074, 4.215, 13.839], [8.637, 1.102, 16.582], [5.716, 4.868, 16.159], [1.49, 3.048, 17.588], [3.478, 8.984, 16.063], [5.644, 8.858, 16.556], [10.132, 2.117, 13.35], [6.359, 6.752, 14.578], [6.454, -0.038, 18.624], [2.77, 3.068, 15.425], [6.066, 1.395, 15.904], [4.887, 9.97, 11.199], [2.159, 6.274, 14.392], [7.594, 8.136, 15.992], [4.142, 4.96, 14.111], [6.357, 9.448, 9.5], [6.237, 8.784, 12.997]]}, "run_times": ["melt and quench of 2 cells with the learned potential PET-MAD, 64 runs (162 atoms): 1,998 to 7,492 s each on 4 vCPUs (AMD EPYC, Intel Xeon).", "r²SCAN relaxation, 128 runs (162 atoms): 122 to 1,138 s each on 16 vCPUs (AMD EPYC, Intel Xeon).", "HSE06 single point, 4 runs (162 atoms): 464 to 1,174 s each on 16 vCPUs (AMD EPYC, Intel Xeon)."]}